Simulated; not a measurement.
{"step": "Ta(CH3OH)(CH3O)4N* → Ta(CH3O)4N* + CH3OH*", "face": "ε-TaN(10-11)", "about": "Part of a network of reactions for the thermal atomic layer deposition of TaN on itself. The slab was cut from the crystal at rev-vdW-DF2's lattice (a = 5.210, c = 2.913 Å), and is 9.2 Å thick, with its lowest 58% of atoms held and N outermost. In rev-vdW-DF2 it had the lowest surface energy of 12 endings with the film's own formula, of 4 low-index faces that aren't polar, each in its smallest cell. In rev-vdW-DF2's tests of this slab with Cl, CO and an adatom, a finer k-mesh than the energies' moved an energy of adsorption by up to 0.02 eV (0.7%), a wider cell (where the site was the same) by 0.006 eV (0.3%), and more held layers by 0.03 eV (1.1%), where the percentages are of those energies' mean size. Vibrations are taken on a rigid slab, so by the reduced mass the stretch of a bond to one of its N, other than H's, can be a quarter or more too low. The film is taken to be this form of the crystal, though it may grow in another, or be amorphous.", "method": "Plane-wave PAW DFT in our DFT code. rev-vdW-DF2 made the structures and vibrations, from starts that learned potentials proposed, and r²SCAN+rVV10, optB88-vdW and RPBE are single points on those structures. optB88-vdW is close kin to rev-vdW-DF2, so their agreement shows little, and RPBE has no dispersion, so it binds large fragments too weakly. A star marks what is adsorbed. Each fragment is alone in its cell on a clean face, where a film that grows is crowded and rough. Energies are electronic, with no zero-point energy unless they say so. The slab is Ta84N84, with its lowest 98 atoms held, in a cell of 1.96 nm² by 27.5 Å, with a dipole correction. Its k-mesh is 2×2 shifted for structures and 2×2 shifted for energies, which are extrapolated from a Gaussian smearing of 0.2 eV. Each energy had a search for lower electronic states. rev-vdW-DF2's also tested for a magnet, and the other methods have spin only where it found one. Wavenumbers are with the slab held still, so by the reduced mass the stretch of a bond to one of its atoms is too low, by up to about half where that atom is much the lighter. Reactants and products are each at their lowest found, and apart, from runs that aren't among those timed here. Atoms count as bonded within 1.22 times the sum of their covalent radii plus 0.1 Å, and hollows of different stacking aren't told apart.", "search": "The learned potential PET-MAD began 18 scans and 40 guesses with the bonds half made, and refined the lowest, which it also tried at 24 other places. Another learned potential climbed from 32 copies of the lowest tops. A second search began from a low pose of Ta(CH3OH)(CH3O)4N* that DFT had relaxed, and DFT also tried pulling that apart. DFT tried 3 of the lowest paths, and a lower one may exist. Moves between sites and conformers are taken to be faster than the step. One calculator jumped between all these structures, which is the likely cause of any warning on its trajectory's energy.", "known_errors": ["Against 15 barriers of small molecules on Ru, Rh, Ir and NiAl, derived from measurements (three are those of functionals that match molecular beams, one of them RPBE), the mean absolute error was 0.41 eV (46% of the mean size) in rev-vdW-DF2, 0.50 (55%) in r²SCAN+rVV10, 0.35 (39%) in optB88-vdW and 0.16 (18%) in RPBE. On average rev-vdW-DF2 put the 7 from the gas 0.56 eV (77%) too low, the 5 splittings on the surface 0.29 eV (31%) too low and the 3 recombinations 0.28 eV (22%) too high. In rev-vdW-DF2, 29 differences between them of over 0.2 eV (0.87 on average) were 58% off, and 86% had the right sign. So rev-vdW-DF2 missed our pass mark (0.2 eV and 25%, with differences under 50% off and 85% right in sign). RPBE met it. Trends between faces are barely tested. No measured case had a halogen, a precursor or a large ligand, or was on Mo or a silicide.", "In all 26 whole reactions that were checked against tabulated enthalpies (of metal halides, carbonyls and RuO₄), all four methods put the way from the gaseous precursor to the film too far uphill, by a mean 1.6 to 1.9 eV a molecule (47% to 57% of the mean size). Their spread doesn't show this error, and how it's shared among the steps is unknown.", "A random 162 steps were searched again on PET-MAD alone, about three times as hard and from another seed. In rev-vdW-DF2 its top was over 0.1 eV lower (about 14% of a typical barrier) in 24, and that much higher in 11. Only 10 of the lower ones were converged saddles that lead to the products, and those were at most 0.5 eV lower.", "As a test of the program alone, VASP made r²SCAN+rVV10 single points on the same structures for 1099 steps of smaller fragments without spin. Its barriers differed from our DFT code's by a mean 0.004 eV (0.6% of their mean size), and by at most 0.03."], "outcome": "The top is a saddle that was converged on DFT's forces, with a negative curvature along its mode. DFT relaxations from its two sides gave the structures before and after it. Those could stop at 0.05 eV/Å, so either may be a shelf and no true minimum.", "top_above_the_reactants_eV": {"rev-vdW-DF2": 0.39, "r²SCAN+rVV10": 0.49, "optB88-vdW": 0.36, "RPBE": 0.03, "range": "0.46 eV, 145% of their mean size (0.13 eV without RPBE)"}, "reaction_energy_eV": {"rev-vdW-DF2": -1.03, "r²SCAN+rVV10": -1.02, "optB88-vdW": -1.02, "RPBE": -1.38, "range": "0.36 eV, 32% of their mean size (0.01 eV without RPBE)", "signs": "agree"}, "rates": {"about": "By transition-state theory, at kT/h over the highest in free energy of the top and the two sides, with no tunnelling, diffusion or count of equivalent paths. Where two fragments meet, a constant is per site, and is to be multiplied by both coverages. The adsorbate's atoms vibrate harmonically on a rigid slab, with imaginary modes and those under 50 cm⁻¹ raised to that, which understates the entropy of what is loosely bound.", "°C": [200, 300, 400], "forward": {"rev-vdW-DF2_zero_point_change_to_the_top_eV": -0.06, "rev-vdW-DF2_prefactor_over_the_top_at_300_°C_per_s": "6.7e+13", "log10_rate_constant_per_s": {"rev-vdW-DF2": [10.2, 10.9, 11.4], "r²SCAN+rVV10": [9.1, 10.1, 10.7], "optB88-vdW": [10.6, 11.2, 11.7], "RPBE": [13.0, 13.1, 13.1], "range": [3.9, 3.0, 2.4], "range_without_RPBE": [1.5, 1.1, 1.0]}}, "backward": {"rev-vdW-DF2_zero_point_change_to_the_top_eV": -0.01, "rev-vdW-DF2_prefactor_over_the_top_at_300_°C_per_s": "1.3e+12", "log10_rate_constant_per_s": {"rev-vdW-DF2": [-2.9, -0.3, 1.6], "r²SCAN+rVV10": [-3.9, -1.1, 0.9], "optB88-vdW": [-2.5, 0.1, 1.9], "RPBE": [-3.9, -1.2, 0.7], "range": [1.4, 1.3, 1.2], "range_without_RPBE": [1.4, 1.2, 1.0]}}}, "in_rev-vdW-DF2": {"apart": {"Ta(CH3OH)(CH3O)4N*": "Ta to 4 Ta; O to 1 Ta (×3); N to 2 Ta", "Ta(CH3O)4N*": "Ta to 1 N and 2 Ta; O to 1 Ta (×2); N to 2 Ta", "CH3OH*": "O to 1 Ta"}, "along_the_path": {"before": {"eV_against_the_top_on_the_structures_mesh": -0.01, "parting_Ta1–O6_Å": 2.54, "bonded": "Ta to 1 N and 2 Ta; O to 1 Ta (×2); N to 2 Ta"}, "top": {"eV_against_the_top_on_the_structures_mesh": 0.0, "parting_Ta1–O6_Å": 2.78, "bonded": "Ta to 1 N and 2 Ta; O to 1 Ta (×2); N to 2 Ta"}, "after": {"eV_against_the_top_on_the_structures_mesh": -1.2, "parting_Ta1–O6_Å": 4.02, "bonded": "Ta to 1 N and 2 Ta; O to 1 Ta (×3); N to 2 Ta"}}, "at_the_top": {"bonds_to_the_slab_Å": {"Ta1–N(s)": [2.15], "Ta1–Ta(s)": [3.06, 3.12], "O22–Ta(s)": [2.11], "O27–Ta(s)": [2.02], "N28–Ta(s)": [1.99, 2.12]}, "own_bonds_Å": {"C2–O6": 1.44, "C8–H10": 1.14, "Ta1–O12": 1.94, "C8–O12": 1.38, "Ta1–O17": 1.95, "C13–O17": 1.4, "Ta1–O22": 2.32, "C18–O22": 1.44, "Ta1–O27": 2.2, "C23–O27": 1.44, "Ta1–N28": 1.97}, "bader_charge_e": -1.22, "bader_charges_e": {"Ta1": 2.66, "C2": 0.46, "O6": -1.05, "C8": 0.58, "O12": -1.12, "C13": 0.55, "O17": -1.12, "C18": 0.46, "O22": -1.16, "C23": 0.45, "O27": -1.16, "N28": -1.48}, "work_function_eV": {"clean": 4.27, "with_it": 3.86}, "d_band_centre_of_the_bonded_atoms_when_clean_eV": 0.9, "largest_move_of_a_slab_atom_Å": 0.23, "wavenumbers_cm-1": "51i 40 62 75 82 88 102 113 117 125 130 134 149 152 163 175 184 196 199 206 216 229 249 259 276 291 294 311 313 340 383 399 442 486 497 510 769 972 981 1000 1044 1088 1098 1118 1127 1128 1133 1134 1139 1141 1141 1151 1318 1358 1393 1396 1402 1415 1419 1420 1427 1432 1437 1440 1440 1447 1453 1460 2491 2886 2892 2919 2929 2930 2949 2955 2962 2978 2991 3007 3038 3044 3045 3636", "structure_Å": "Ta1 0.00 0.00 1.72; C2 -1.76 2.70 3.45; H3 -0.90 2.78 4.12; H4 -2.64 3.14 3.94; H5 -1.55 3.24 2.51; O6 -1.96 1.30 3.20; H7 -2.68 1.20 2.56; C8 1.67 2.64 2.24; H9 0.96 3.40 1.85; H10 2.51 2.50 1.48; H11 2.15 3.03 3.15; O12 1.06 1.43 2.50; C13 0.00 -0.14 4.84; H14 0.59 0.80 4.85; H15 -1.01 0.08 5.22; H16 0.49 -0.86 5.51; O17 -0.05 -0.67 3.54; C18 -2.72 -1.73 2.47; H19 -2.20 -1.50 3.41; H20 -3.72 -1.26 2.45; H21 -2.86 -2.82 2.39; O22 -1.93 -1.24 1.37; C23 0.31 -3.21 2.27; H24 1.12 -3.95 2.20; H25 -0.61 -3.65 1.87; H26 0.17 -2.88 3.31; O27 0.71 -2.07 1.49; N28 -1.08 1.15 0.54; Ta(s) 0.04 0.82 -1.23; Ta(s) 0.98 -1.95 -0.51; N(s) 1.47 -0.02 0.14; Ta(s) -2.37 -1.59 -0.66; Ta(s) -2.64 1.84 -0.50"}}, "notes": ["Whatever has over nine atoms other than H is in a wider cell than the rest. Each energy is taken against its own cell's clean slab."], "run_times": ["a search for a fragment's poses with the learned potential PET-MAD (196 atoms): 2,335 s on 16 vCPUs (AMD EPYC).", "a search for a step's saddles with the learned potential PET-MAD, 2 runs (196 atoms): 5,200 to 5,808 s each on 16 vCPUs (AMD EPYC, Intel Xeon).", "rev-vdW-DF2 search for a saddle and its ends in our DFT code, with the learned potential PET-MAD choosing the steps, 4 runs (196 atoms): 4,205 to 11,080 s each on 16 vCPUs (AMD EPYC, Intel Xeon).", "rev-vdW-DF2 relaxation of a slab in our DFT code (168 atoms): 202 s on 16 vCPUs (Intel Xeon).", "a run of our DFT code that needed more memory, 2 runs (168 to 196 atoms): 312 to 673 s each on 16 vCPUs (AMD EPYC, Intel Xeon).", "rev-vdW-DF2 single point on a slab in our DFT code, with a search for lower electronic states, 2 runs (168 to 196 atoms): 890 to 2,054 s each on 32 vCPUs (AMD EPYC, Intel Xeon).", "r²SCAN+rVV10 single point on a slab in our DFT code, with a search for lower electronic states, 2 runs (168 to 196 atoms): 647 to 1,000 s each on 16 vCPUs (AMD EPYC, Intel Xeon).", "optB88-vdW single point on a slab in our DFT code, with a search for lower electronic states, 2 runs (168 to 196 atoms): 295 to 496 s each on 16 vCPUs (AMD EPYC, Intel Xeon).", "RPBE single point on a slab in our DFT code, with a search for lower electronic states, 2 runs (168 to 196 atoms): 244 to 431 s each on 16 vCPUs (AMD EPYC, Intel Xeon).", "rev-vdW-DF2 single point on a slab in our DFT code, with a search for lower electronic states (168 atoms): 192 s on 16 vCPUs (AMD EPYC).", "searches for saddles and their ends with a learned potential, and not DFT (196 atoms): 45 s on one shared H100.", "rev-vdW-DF2 force constants of an adsorbate by finite differences in our DFT code, 5 runs (196 atoms): 3,103 to 6,367 s each on 16 vCPUs (AMD EPYC, Intel Xeon)."]}